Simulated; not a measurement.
{"material": "ZnO with La on 12.5% of the cation sites and compensating vacancies on 6.25% of the cation sites, stress-free", "series": ["ZnO with 6 X on cation sites and 3 cation vacancies, in a cell of 48 formula units, stress-free: the element X changes", "ZnO with 2n La on cation sites and n cation vacancies, in a cell of 48 formula units, stress-free: the number n changes"], "method": "Plane-wave PAW DFT in our DFT code, with static nuclei, in a neutral periodic cell of 48 formula units, Zn39La6O48. Structures were searched with the learned potential PET-MAD, which also proposed the steps, and relaxed on r²SCAN+rVV10's forces at the k-point (¼, ¼, ¼). Values in r²SCAN, PBEsol and LDA are each relaxed again in that functional, on its own lattice, and HSE06's are single points on the r²SCAN+rVV10 structures. Energies, gaps and charges are taken on four k-points that include Γ, after a search for lower electronic states, which also tries spin in the main method, and in the others if the gap is narrow. A gap is between the last filled and the first empty level there, a defect's included. The smooth cutoff is centred at 570 eV, or 510 eV in HSE06. The cell's size and c/a are free, and it keeps its hexagonal or cubic shape. The cations are in one fixed quasi-random arrangement. Coordinations are Hoppe's effective ones, with their weighted bond lengths. PET-MAD tried each compensating vacancy or guest anion on each site in turn, separately in each stress-free phase. The layered structure is the wurtzite's own cell, relaxed with each column's mean buckling held at zero, so it needn't be a minimum. Rock salt and zinc blende have a quasi-random arrangement of their own. Two cells' levels are lined up by the mean electrostatic potential at their O atoms. There is no vibrational, surface or interface energy.", "known_errors": ["The checks against measurements give mean differences, for r²SCAN+rVV10 unless another method is named. Our marks were set beforehand. A value's is in brackets, and changes between compositions or stresses have to be within 50% of their size, with 80% going the right way.", "The lattice constant a, against AlScN and GaScN films: 0.8% off on 13 values (mark 1%); the changes are 31% off; 9 of 9 go the right way. This met our marks.", "The ratio c/a, against AlScN, AlBN, GaScN and ZnMgO films: 0.9% off on 20 values (mark 1.5%); the changes are 33% off; 12 of 12 go the right way. This met our marks.", "The HSE06 gap, against AlScN, AlBN, AlYN and ZnMgO films: 12% off on 13 values (mark 10%); the changes are 39% off; 7 of 8 go the right way. This missed our marks.", "The dopant's share past which rock salt is lower than wurtzite, against where it first appears in films: 33% off on 4 values (mark 25%). This missed our marks. It's 49% against 35 to 40% in AlScN, 37% against 58% in ZnMgO, and 19% against 30% in AlCrN.", "Other dopants weren't checked, nor the effects of vacancies or strain.", "VASP's r²SCAN+rVV10 differs by 1% on 7 energies (of 339 meV per formula unit on average).", "In undoped crystals, on 33 energies (of 350 meV per formula unit on average), the differences from the RPA are 3% for r²SCAN+rVV10, 5% for r²SCAN, 9% for PBEsol, 6% for LDA and 4% for HSE06.", "A doped cell's stress-free phases are searched twice, the second time harder. So a lower form may remain.", "Another quasi-random arrangement of the dopants changed 36 energies between phases by 5% on average, and 27 meV per formula unit at most."], "doubts": ["Some of these results are doubtful; see the notes after them."], "energy_over_the_wurtzite_phase_meV_per_formula_unit": {"layered hexagonal (held flat)": {"r²SCAN+rVV10": 137.2, "r²SCAN": 145.4, "PBEsol": 139.9, "LDA": 143.0, "HSE06": 156.7, "methods_agree_on_the_sign": "yes"}, "rock salt": {"r²SCAN+rVV10": 122.4, "HSE06": 209.8, "methods_agree_on_the_sign": "yes among these, but there is no value in r²SCAN, PBEsol and LDA"}, "zinc blende": {"r²SCAN+rVV10": 19.0, "r²SCAN": 22.6, "PBEsol": 20.3, "LDA": 17.2, "HSE06": 32.4, "methods_agree_on_the_sign": "yes"}}, "lowest_of_these": {"r²SCAN+rVV10": "wurtzite", "r²SCAN": "wurtzite", "PBEsol": "wurtzite", "LDA": "wurtzite", "HSE06": "wurtzite"}, "changes": {"from": "ZnO, stress-free", "the layered hexagonal (held flat) phase's energy over the wurtzite phase's, in meV per formula unit": {"r²SCAN+rVV10": 29.6, "r²SCAN": 26.6, "PBEsol": 18.2, "LDA": 18.6, "HSE06": 25.5, "methods_agree_on_the_sign": "yes"}, "the rock salt phase's energy over the wurtzite phase's, in meV per formula unit": {"r²SCAN+rVV10": -29.3, "HSE06": -53.6, "methods_agree_on_the_sign": "yes among these, but there is no value in r²SCAN, PBEsol and LDA"}, "the zinc blende phase's energy over the wurtzite phase's, in meV per formula unit": {"r²SCAN+rVV10": 1.6, "r²SCAN": 4.6, "PBEsol": 6.3, "LDA": 4.0, "HSE06": 9.5, "methods_agree_on_the_sign": "too close to tell"}, "the wurtzite phase's gap, in eV": {"r²SCAN+rVV10": 0.49, "r²SCAN": 0.41, "PBEsol": 0.45, "LDA": 0.48, "HSE06": 0.37, "methods_agree_on_the_sign": "yes"}, "the wurtzite phase's last filled and first empty levels, in eV": {"HSE06": [-0.19, 0.18]}}, "phases": {"wurtzite": {"search": "PET-MAD relaxed 307 starts, of which 249 kept this phase, and r²SCAN+rVV10 refined 8.", "r²SCAN+rVV10": {"a_A": 3.286, "c_A": 5.262, "c_over_a": 1.601, "mean_u": 0.379, "least_and_most_buckling_of_a_column_A": [0.44, 0.79], "volume_per_cation_site_A3": 24.6, "by_element": {"Zn": {"coordination": 4.0, "bond_A": 1.973, "bader_charge_e": 1.28}, "La": {"coordination": 4.9, "bond_A": 2.363, "bader_charge_e": 2.11}, "O": {"coordination": 3.5, "bond_A": 1.989, "bader_charge_e": -1.3}}}, "r²SCAN": {"a_A": 3.3, "c_A": 5.283}, "PBEsol": {"a_A": 3.291, "c_A": 5.273}, "LDA": {"a_A": 3.248, "c_A": 5.212}, "gap_eV": {"r²SCAN+rVV10": 1.7, "r²SCAN": 1.67, "PBEsol": 1.17, "LDA": 1.29, "HSE06": 2.94}, "lowest_sites_found": [{"what": "cation vacancy", "bonded_sites": ["O", "O", "O", "O"], "nearest_dopant_A": 3.2, "nearest_vacancy_A": 5.3}, {"what": "cation vacancy", "bonded_sites": ["O", "O", "O", "O"], "nearest_dopant_A": 3.2, "nearest_vacancy_A": 3.3}, {"what": "cation vacancy", "bonded_sites": ["O", "O", "O", "O"], "nearest_dopant_A": 3.2, "nearest_vacancy_A": 3.3}]}, "layered hexagonal (held flat)": {"r²SCAN+rVV10": {"a_A": 3.451, "c_A": 4.633, "c_over_a": 1.342, "mean_u": 0.5, "least_and_most_buckling_of_a_column_A": [0.0, 0.0], "volume_per_cation_site_A3": 23.89, "by_element": {"Zn": {"coordination": 3.9, "bond_A": 2.001, "bader_charge_e": 1.29}, "La": {"coordination": 5.1, "bond_A": 2.373, "bader_charge_e": 2.08}, "O": {"coordination": 3.5, "bond_A": 2.02, "bader_charge_e": -1.31}}}, "r²SCAN": {"a_A": 3.458, "c_A": 4.68}, "PBEsol": {"a_A": 3.449, "c_A": 4.664}, "LDA": {"a_A": 3.411, "c_A": 4.588}, "gap_eV": {"r²SCAN+rVV10": 1.64, "r²SCAN": 1.65, "PBEsol": 1.12, "LDA": 1.23, "HSE06": 2.79}, "last_filled_and_first_empty_levels'_shifts_from_the_wurtzite_phase_eV": {"HSE06": [0.06, -0.09]}}, "rock salt": {"search": "PET-MAD relaxed 414 starts, of which 131 kept this phase, and r²SCAN+rVV10 refined 9.", "r²SCAN+rVV10": {"a_A": 4.394, "volume_per_cation_site_A3": 21.21, "by_element": {"Zn": {"coordination": 5.2, "bond_A": 2.099, "bader_charge_e": 1.31}, "La": {"coordination": 5.7, "bond_A": 2.399, "bader_charge_e": 2.08}, "O": {"coordination": 4.6, "bond_A": 2.114, "bader_charge_e": -1.32}}}, "gap_eV": {"r²SCAN+rVV10": 2.08, "HSE06": 3.22}, "last_filled_and_first_empty_levels'_shifts_from_the_wurtzite_phase_eV": {"HSE06": [-0.06, 0.22]}, "lowest_sites_found": [{"what": "cation vacancy", "bonded_sites": ["O", "O", "O", "O", "O", "O"], "nearest_dopant_A": 3.1, "nearest_vacancy_A": 3.1}, {"what": "cation vacancy", "bonded_sites": ["O", "O", "O", "O", "O", "O"], "nearest_dopant_A": 3.1, "nearest_vacancy_A": 3.1}, {"what": "cation vacancy", "bonded_sites": ["O", "O", "O", "O", "O", "O"], "nearest_dopant_A": 3.1, "nearest_vacancy_A": 3.1}]}, "zinc blende": {"search": "PET-MAD relaxed 384 starts, of which 199 kept this phase, and r²SCAN+rVV10 refined 4.", "r²SCAN+rVV10": {"a_A": 4.598, "volume_per_cation_site_A3": 24.3, "by_element": {"Zn": {"coordination": 4.0, "bond_A": 1.972, "bader_charge_e": 1.27}, "La": {"coordination": 4.6, "bond_A": 2.36, "bader_charge_e": 2.11}, "O": {"coordination": 3.5, "bond_A": 1.987, "bader_charge_e": -1.29}}}, "r²SCAN": {"a_A": 4.616}, "PBEsol": {"a_A": 4.603}, "LDA": {"a_A": 4.546}, "gap_eV": {"r²SCAN+rVV10": 1.71, "r²SCAN": 1.73, "PBEsol": 1.23, "LDA": 1.31, "HSE06": 2.93}, "last_filled_and_first_empty_levels'_shifts_from_the_wurtzite_phase_eV": {"HSE06": [-0.09, -0.09]}, "lowest_sites_found": [{"what": "cation vacancy", "bonded_sites": ["O", "O", "O", "O"], "nearest_dopant_A": 3.3, "nearest_vacancy_A": 3.3}, {"what": "cation vacancy", "bonded_sites": ["O", "O", "O", "O"], "nearest_dopant_A": 3.3, "nearest_vacancy_A": 6.5}, {"what": "cation vacancy", "bonded_sites": ["O", "O", "O", "O"], "nearest_dopant_A": 3.3, "nearest_vacancy_A": 3.3}]}}, "r²SCAN+rVV10_structure_of_the_wurtzite_phase": {"cell_A": [[9.858, 0.0, 0.0], [0.0, 11.383, 0.0], [0.0, 0.0, 10.524]], "fractional_positions": {"Zn": "0.0012 0.0024 0.9967; 0.1617 0.2582 0.0101; 0.0021 0.1425 0.2445; 0.9882 0.0020 0.5034; 0.1359 0.2598 0.4904; 0.0089 0.1641 0.7450; 0.0292 0.5076 0.9743; 0.1656 0.7557 0.0125; 0.0124 0.6790 0.2482; 0.1754 0.9321 0.2519; 0.9860 0.5136 0.5265; 0.1530 0.7671 0.4898; 0.9808 0.6747 0.7473; 0.1529 0.9156 0.7622; 0.3335 0.0105 0.9919; 0.5129 0.2444 0.0062; 0.3222 0.1902 0.2374; 0.5542 0.3992 0.2311; 0.5241 0.2645 0.4866; 0.3477 0.4981 0.0336; 0.4979 0.7582 0.9988; 0.3366 0.6933 0.2474; 0.4956 0.9389 0.2533; 0.4976 0.7624 0.5121; 0.5096 0.9132 0.7626; 0.6716 0.0024 0.0024; 0.8399 0.2447 0.9851; 0.6779 0.1593 0.2478; 0.6734 0.0001 0.5015; 0.8283 0.2539 0.5073; 0.6658 0.1642 0.7427; 0.8528 0.4151 0.7508; 0.6782 0.4849 0.9730; 0.8403 0.7521 0.9955; 0.8352 0.9165 0.2496; 0.6684 0.5010 0.5344; 0.8290 0.7532 0.5089; 0.6656 0.6631 0.7610; 0.8302 0.9200 0.7543", "La": "0.3347 0.0507 0.5378; 0.3404 0.3119 0.7712; 0.3172 0.4765 0.4184; 0.3058 0.6361 0.7464; 0.9352 0.3964 0.2524; 0.6581 0.6505 0.2456", "O": "0.0014 0.9864 0.1835; 0.1427 0.2534 0.1925; 0.9826 0.1632 0.4308; 0.1010 0.4119 0.4250; 0.9937 0.9969 0.6906; 0.1764 0.2032 0.6576; 0.0107 0.1658 0.9324; 0.1987 0.4196 0.9397; 0.0509 0.5374 0.1582; 0.1729 0.7683 0.1984; 0.9913 0.6715 0.4370; 0.1581 0.9326 0.4395; 0.0115 0.5124 0.7051; 0.1385 0.7612 0.6764; 0.0081 0.6785 0.9324; 0.1682 0.9183 0.9492; 0.3327 0.0203 0.1935; 0.5098 0.2405 0.1916; 0.3297 0.2364 0.4199; 0.5465 0.4185 0.4182; 0.3318 0.9703 0.7253; 0.4981 0.2038 0.6553; 0.3345 0.1785 0.9583; 0.5008 0.4100 0.9504; 0.4108 0.5317 0.2069; 0.4913 0.7796 0.1857; 0.3278 0.6895 0.4423; 0.5052 0.9234 0.4425; 0.3431 0.4730 0.6367; 0.5023 0.7470 0.7004; 0.3329 0.6660 0.9659; 0.5038 0.9231 0.9489; 0.6709 0.9962 0.1900; 0.8406 0.2208 0.1707; 0.6754 0.1624 0.4343; 0.8289 0.4218 0.4608; 0.6667 0.9953 0.6892; 0.8381 0.2467 0.6938; 0.6707 0.1648 0.9315; 0.8601 0.4126 0.9403; 0.7143 0.4721 0.1658; 0.8471 0.7558 0.1842; 0.6598 0.6686 0.4656; 0.8316 0.9134 0.4380; 0.6854 0.5015 0.7148; 0.8197 0.7568 0.6952; 0.6669 0.6662 0.9571; 0.8348 0.9188 0.9415"}}, "notes_on_the_results": {"doubts": ["In r²SCAN, the rock salt phase distorted past our own limit of 0.40 Å rms. It ended 0.46 Å rms from that lattice's sites.", "In PBEsol, the rock salt phase distorted past our own limit of 0.40 Å rms. It ended 0.46 Å rms from that lattice's sites.", "In LDA, the rock salt phase distorted past our own limit of 0.40 Å rms. It ended 0.45 Å rms from that lattice's sites."]}, "run_times": ["one phase's search with PET-MAD, and its r²SCAN+rVV10 relaxations in our DFT code, 6 runs (93 atoms): 541 to 4,042 s each on 8 vCPUs (AMD EPYC, AMD EPYC 9755).", "one route's r²SCAN+rVV10 relaxations and elastic bands in our DFT code, with starts and steps from PET-MAD (93 atoms): 827 s on 8 vCPUs (AMD EPYC 9755).", "r²SCAN+rVV10 single points in our DFT code, with a search for lower electronic states and Bader charges (93 atoms): 837 s on 8 vCPUs (AMD EPYC 9755).", "the phases, bands and saddle relaxed again in r²SCAN, in our DFT code, with steps from PET-MAD (93 atoms): 1,396 s on 8 vCPUs (AMD EPYC 9755).", "r²SCAN single points in our DFT code, with a search for lower electronic states (93 atoms): 104 s on 8 vCPUs (AMD EPYC 9755).", "the phases, bands and saddle relaxed again in PBEsol, in our DFT code, with steps from PET-MAD (93 atoms): 961 s on 8 vCPUs (AMD EPYC 9755).", "PBEsol single points in our DFT code, with a search for lower electronic states (93 atoms): 85 s on 8 vCPUs (AMD EPYC 9755).", "the phases, bands and saddle relaxed again in LDA, in our DFT code, with steps from PET-MAD (93 atoms): 769 s on 8 vCPUs (AMD EPYC 9755).", "LDA single points in our DFT code, with a search for lower electronic states (93 atoms): 102 s on 8 vCPUs (AMD EPYC 9755).", "HSE06 single points in our DFT code, with a search for lower electronic states (93 atoms): 44 s on one H100."]}